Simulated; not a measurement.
{"formula": "CaMg11Al", "space_group": "C2/m", "property": "Bader charges", "method": {"name": "r²SCAN, with Bader's analysis of the density", "program": "our DFT code", "known_error": "In our tests on over 100 crystals, our DFT code's and VASP's mean charges of an element differed by 0.01 e in the median, and by about 0.3 e at most, in perchlorates, where our DFT code's match a calculation with all the electrons."}, "notes": ["Sites are numbered by element in the order of the structure's list, and are given only where an element's atoms differ by 0.05 e or more.", "A Bader charge is not an oxidation state: in a salt it's usually smaller, and in an alloy it also counts how the atoms share the space.", "Our own script averages the atoms' charges, and gives any maximum of the density on a bond between two like atoms of a non-metal or metalloid to those atoms.", "Electrons between the atoms, as in an electride, count as an atom's unless the density has a maximum there."], "structure": {"cell": {"a": 5.819, "b": 14.532, "c": 7.763, "beta": 111.2}, "sites": [["Ca", "2a", 0, 0, 0], ["Mg", "2c", 0, 0, 0.5], ["Mg", "4e", 0.25, 0.25, 0], ["Mg", "8j", 0.1045, 0.394, 0.2181], ["Mg", "8j", 0.1779, 0.1744, 0.3564], ["Al", "2d", 0, 0.5, 0.5]], "relaxed_in": "r²SCAN", "starting_structure": "a calculated one from the Alexandria database"}, "values": {"mean_charges_e": {"Ca": 1.32, "Mg": 0.69, "Al": -4.92}, "charges_of_unlike_sites_e": {"Mg1": 0.76, "Mg2": 0.59, "Mg3": 0.72, "Mg4": 0.68}, "mean_basin_volumes_Å3": {"Ca": 17.6, "Mg": 16.3, "Al": 69.4}, "electrons_outside_the_atoms_per_formula_unit": 3.96}, "ground_state": {"method": "r²SCAN", "program": "our DFT code", "energy_above_hull_meV_per_atom": 29, "magnetic_order": "none"}, "notes_on_the_results": {"notes": ["The density has maxima away from the nuclei, whose 3.96 electrons per formula unit belong to no atom.", "The basins leave out 13% of the cell, where the density is under 0.001 electrons per bohr³ or belongs to no atom."]}, "run_times": {"this_property": ["Our DFT code, r²SCAN single point with Bader charges (13 atoms, 375 k-points): 43 s on 16 vCPUs (AMD EPYC)."]}}